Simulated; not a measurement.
{"formula": "C4H5DyN2O7S", "space_group": "P2_1/c", "property": "electric field gradients and quadrupole couplings", "method": {"name": "r²SCAN+rVV10", "program": "our DFT code", "known_error": "In our tests on 74 crystals, 83 quadrupole couplings of various elements lay typically 10% from the measured ones, and within 25% four times in five, though small ones can be far off."}, "notes": ["The gradients are for atoms at rest. Vzz is the tensor's principal value of largest size. A coupling is the size of eQVzz/h, for the isotope's tabulated quadrupole moment Q (Stone, IAEA, INDC(NDS)-0833, 2021). A site's number counts its element's sites in the structure's order.", "Our tests had no ²H, and no ¹⁴N in a molecule. Where water or a CH₃, NH₃ or NH₄ group turns, a measured coupling is an average, and can be far smaller.", "Any hyperfine field from the 4f moments of Dy is left out.", "The remaining notes are on the crystal's structure and ground state.", "Dy is calculated as trivalent, with its 4f electrons held in the core, so their moment and levels are left out. Its PAW file is pslibrary's, regenerated with an added f projector that was set by agreement with VASP.", "The gap in r²SCAN+rVV10 is usually too narrow, but the 4f levels that are left out, above all Pr's and Tb's, can really lie inside a wide gap, and make the real one narrower still."], "caution": "Some of these results are doubtful; see the notes after them.", "structure": {"cell": {"a": 11.055, "b": 6.403, "c": 11.995, "beta": 107.7}, "sites": [["Dy", "4e", 0.1599, 0.1362, 0.1057], ["C", "4e", 0.2742, 0.2239, 0.891], ["C", "4e", 0.3889, 0.2344, 0.9918], ["C", "4e", 0.485, 0.7379, 0.9976], ["C", "4e", 0.4891, 0.2288, 0.1763], ["O", "4e", 0.0424, 0.0215, 0.2245], ["O", "4e", 0.0502, 0.6795, 0.5099], ["O", "4e", 0.133, 0.0103, 0.6004], ["O", "4e", 0.1754, 0.1563, 0.9128], ["O", "4e", 0.1991, 0.6227, 0.9389], ["O", "4e", 0.2623, 0.6967, 0.627], ["O", "4e", 0.2791, 0.2188, 0.2923], ["N", "4e", 0.3746, 0.2135, 0.1012], ["N", "4e", 0.4238, 0.7434, 0.8805], ["H", "4e", 0.0359, 0.0585, 0.8102], ["H", "4e", 0.0823, 0.5267, 0.8045], ["H", "4e", 0.3291, 0.7236, 0.8437], ["H", "4e", 0.4327, 0.7189, 0.0593], ["H", "4e", 0.4875, 0.722, 0.2302], ["S", "4e", 0.1628, 0.6765, 0.0423]], "relaxed_in": "r²SCAN+rVV10", "starting_structure": "a measured one from the Crystallography Open Database"}, "values": {"sites": {"Dy": {"Vzz_1e21_V_per_m2": null}, "C1": {"Vzz_1e21_V_per_m2": 3.66, "asymmetry": 0.4}, "C2": {"Vzz_1e21_V_per_m2": -1.36, "asymmetry": 0.44}, "C3": {"Vzz_1e21_V_per_m2": -2.63, "asymmetry": 0.02}, "C4": {"Vzz_1e21_V_per_m2": -2.29, "asymmetry": 0.14}, "O1": {"Vzz_1e21_V_per_m2": -13.4, "asymmetry": 0.75, "isotope": "17O", "quadrupole_coupling_size_MHz": 8.32, "highest_NQR_line_MHz": 2.29}, "O2": {"Vzz_1e21_V_per_m2": 13.5, "asymmetry": 0.23, "isotope": "17O", "quadrupole_coupling_size_MHz": 8.33, "highest_NQR_line_MHz": 2.48}, "O3": {"Vzz_1e21_V_per_m2": 13.5, "asymmetry": 0.09, "isotope": "17O", "quadrupole_coupling_size_MHz": 8.36, "highest_NQR_line_MHz": 2.5}, "O4": {"Vzz_1e21_V_per_m2": -11.3, "asymmetry": 0.88, "isotope": "17O", "quadrupole_coupling_size_MHz": 6.97, "highest_NQR_line_MHz": 1.88}, "O5": {"Vzz_1e21_V_per_m2": 12.9, "asymmetry": 0.18, "isotope": "17O", "quadrupole_coupling_size_MHz": 8.01, "highest_NQR_line_MHz": 2.39}, "O6": {"Vzz_1e21_V_per_m2": 13.1, "asymmetry": 0.13, "isotope": "17O", "quadrupole_coupling_size_MHz": 8.1, "highest_NQR_line_MHz": 2.42}, "O7": {"Vzz_1e21_V_per_m2": -12.7, "asymmetry": 0.71, "isotope": "17O", "quadrupole_coupling_size_MHz": 7.83, "highest_NQR_line_MHz": 2.17}, "N1": {"Vzz_1e21_V_per_m2": -6.38, "asymmetry": 0.2, "Vzz_axis": "at 51° to its shortest bond (to C)", "isotope": "14N", "quadrupole_coupling_size_MHz": 3.15, "highest_NQR_line_MHz": 2.52}, "N2": {"Vzz_1e21_V_per_m2": -3.81, "asymmetry": 0.37, "Vzz_axis": "at 89° to the line to its nearest atom, an H", "isotope": "14N", "quadrupole_coupling_size_MHz": 1.88, "highest_NQR_line_MHz": 1.58}, "H1": {"Vzz_1e21_V_per_m2": 3.29, "asymmetry": 0.14, "isotope": "2H", "quadrupole_coupling_size_MHz": 0.227, "highest_NQR_line_MHz": 0.179}, "H2": {"Vzz_1e21_V_per_m2": 3.62, "asymmetry": 0.13, "isotope": "2H", "quadrupole_coupling_size_MHz": 0.25, "highest_NQR_line_MHz": 0.196}, "H3": {"Vzz_1e21_V_per_m2": 3.47, "asymmetry": 0.09, "isotope": "2H", "quadrupole_coupling_size_MHz": 0.24, "highest_NQR_line_MHz": 0.185}, "H4": {"Vzz_1e21_V_per_m2": 2.95, "asymmetry": 0.09, "isotope": "2H", "quadrupole_coupling_size_MHz": 0.204, "highest_NQR_line_MHz": 0.157}, "H5": {"Vzz_1e21_V_per_m2": 3.06, "asymmetry": 0.06, "isotope": "2H", "quadrupole_coupling_size_MHz": 0.211, "highest_NQR_line_MHz": 0.162}, "S": {"Vzz_1e21_V_per_m2": 2.03, "asymmetry": 0.97, "isotope": "33S", "quadrupole_coupling_size_MHz": 3.4, "highest_NQR_line_MHz": 1.95}}}, "ground_state": {"method": "r²SCAN+rVV10", "program": "our DFT code", "energy_above_hull_meV_per_atom": 92, "magnetic_order_without_4f_moments": "none"}, "notes_on_the_results": {"notes": ["In 10²¹ V/m², Vzz comes out as +7.97 (asymmetry 0.65) at Dy. That isn't given as a value, since the 4f electrons are frozen as a round shell, which leaves out their own gradient.", "By Löwdin's projections, N1's p orbital along the axis of Vzz holds 1.51 electrons, and the two across it 1.21 each on average; N2's p orbital along the axis of Vzz holds 1.47 electrons, and the two across it 1.25 each on average. These counts move charge from anions to cations, so they compare only between sites with like neighbours, and to about 0.03 electron. In our tests such counts followed large changes of a gradient, but not always those of about 10%.", "Where the asymmetry is near 1, Vzz's sign and axis say little."]}, "run_times": {"this_property": ["Our DFT code, r²SCAN+rVV10 single point with electric field gradients (80 atoms, 50 k-points): 41 s on 16 vCPUs (AMD EPYC).", "Our DFT code, r²SCAN+rVV10 single point (80 atoms, 50 k-points): 45 s on 16 vCPUs (AMD EPYC).", "Together these used 23 vCPU-minutes."]}}